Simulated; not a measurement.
{"formula": "MgCoSn4", "space_group": "P4/mmm", "property": "magnetocrystalline anisotropy and orbital moments", "method": {"name": "r²SCAN with spin–orbit coupling, in the projected form, by second variation, summed by tetrahedra", "program": "dft", "known_error": "On 20 ferromagnetic metals in our tests, given their measured structures and orders, it had the measured easy direction for 16 and the anisotropy constant within a factor of two for 10, but another order can reverse its sign. r²SCAN has no unique form for spins that can tilt. On 60 random magnets with small cells, in the DFT code but with smearing, older PAW data and coarser k-meshes, the spin–orbit part in its multicollinear form, which we trust less, differed from the projected form's by a median of 21%, and had the other sign for 6. In the projected form, second variation came within 10% of self-consistent runs for 56 of the 58 of those that had both."}, "notes": ["In the calculated order, spins are opposed in all of the Co–Co pairs at 4.40 Å and in none at 6.22 Å. The real crystal's pattern can be another.", "The anisotropy is for 0 K, and includes the dipolar energy. We haven't tested the orbital moments against measurements.", "The remaining notes are on the crystal's structure and ground state.", "r²SCAN puts the magnetic metals Cr, Fe and Co too low in energy beside many of their compounds, so one that has been made can seem unstable, most of all where that element is among its competing phases. r²SCAN puts grey tin, the reference for Sn, about 0.1 eV per atom too far below white tin, the metal (against the real difference in Mehl et al., arXiv:2010.07168). So a metal's formation energy can be about 0.1 eV too high for each Sn atom, as our fit to measured intermetallics also finds, with a wide scatter. That changes its energy above the hull only where elemental Sn is a competing phase."], "caution": "The crystal's structure or ground state is in some doubt; see the notes after the results.", "values": {"anisotropy_constant_MJ_per_m3": -0.21, "anisotropy_energy_meV_per_magnetic_atom": -0.18, "easy_plane_at_right_angles_to": "c", "direction_is_clear_of_the_k_point_error": true, "orbital_moments_μB": {"spins along c": {"Co": 0.07}, "spins along a": {"Co": 0.077}}}, "structure": {"cell": {"a": 4.398, "c": 7.382}, "sites": [["Mg", "1a", 0, 0, 0], ["Co", "1d", 0.5, 0.5, 0.5], ["Sn", "4i", 0, 0.5, 0.2928]], "relaxed_in": "r²SCAN", "starting_structure": "a calculated one from the Open Quantum Materials Database"}, "ground_state": {"method": "r²SCAN", "program": "dft", "energy_above_hull_meV_per_atom": 121, "magnetic_order": "antiferromagnetic", "kind_of_order_is_decided_in_this_method": false}, "notes_on_the_results": {"notes": ["Spin–orbit coupling is added to the collinear state by second variation. In r²SCAN the spin moments within atomic spheres are Co ±0.78 μB.", "The spins lie in the plane at right angles to c. Along c they cost 0.184 meV per magnetic atom more, so K = −0.207 MJ/m³, to within about 0.034 from the k-points and how they are summed.", "In meV per magnetic atom, the energy along a less that along c is made of −0.194 from spin–orbit coupling in second variation with smearing, +0.010 from removing the smearing and +0.001 from the dipolar fields between the atoms (without a sample's shape). Half the change in each element's spin–orbit energy is Mg −0.001, Co −0.035, Sn −0.139. That splits what two elements cause together equally between them, and would add up to the first part if second order were exact.", "Orbital moments are means over a site's atoms, projected on orthogonalised (Löwdin) atomic orbitals, in second variation, and positive where parallel to the atom's spin.", "The dipolar part is summed over the spin density of the run without spin–orbit coupling. It leaves out each atom's field on itself, taking an atom to be all the points that lie nearest to it.", "In its projected form, r²SCAN sees the spin density only along the direction that is being tested, so a tilt of the spins away from that direction has no exchange field.", "The moments in this calculation differ from the ground state's by up to 0.19 μB, so it may be in another electronic state, with another anisotropy.", "The finest k-mesh has 1,176 points. The directions' energies are summed on it by tetrahedra, which have no smearing but converge more slowly with the k-mesh. The density, the spin and orbital moments and the elements' shares have a Gaussian smearing of 0.1 eV. The PAW data and the cutoff, of 561 eV, are the defaults of the DFT code.", "The remaining notes are on the crystal's structure and ground state.", "The magnetic order is undecided, since the lowest states are too close to rank with confidence. Only some starts reach its moments, and DFT often gives such a metal moments that the real one lacks, so this one's may not be real."]}, "run_times": {"this_property": ["r²SCAN single point (12 atoms, 147 k-points, spin-polarised): 36 s on 4 vCPUs (Intel Xeon).", "NumPy and SciPy, dipolar sum over the spin density: 8 s on 4 vCPUs (Intel Xeon).", "r²SCAN single point with force-theorem magnetic anisotropy, continued from the converged state (12 atoms, 147 k-points, 1,176-point k-mesh for the non-self-consistent bands, spin-polarised): 4.8 min on 4 vCPUs (Intel Xeon).", "Together these used 22 vCPU-minutes."]}}